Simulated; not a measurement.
{"formula": "CaMnFeSi2", "space_group": "I-4m2", "property": "relaxed structure and formation energy", "method": {"name": "r²SCAN", "program": "dft", "known_error": "On magnetic metals in our tests, it missed measured formation enthalpies by 0.08 eV per atom and volumes by 2% on average. Its competing phases and elements may have used any of our builds. Put on one zero, their energies agreed within 0.13 meV per atom in nine of ten, but about one magnetic run in fifty ended in another state."}, "notes": ["A learned potential took the relaxation's first steps, and DFT finished it. No distortion of lower symmetry was looked for, except any that an order of spins or orbitals brings, so the crystal may be unstable against one.", "The hull is built from a list of measured and predicted phases of these elements, in the same method. Most of those were relaxed by a learned potential and then loosely by DFT, which in a few left the potential's cell as it was.", "In our tests the cohesive energies of 22 transition metals missed by 0.4 eV per atom on average, and a compound carries its elements' errors in proportion.", "The states at the Fermi level are averaged over about 0.1 eV.", "Our list of phases has no other structure of this formula, so none was compared.", "r²SCAN puts the magnetic metals Cr, Fe and Co too low in energy beside many of their compounds, so one that has been made can seem unstable, most of all where that element is among its competing phases. In our tests, the formation energies of CoSb, Co₂P, Zr₂Co, HfCo₂, FeGe, FeSi and Cr₃Si lay about 0.1 to 0.2 eV per atom above measured ones, but those of Pt's alloys with Cr or Fe (CrPt₃, FePt, FePt₃ and Fe₃Pt) lay about as far below.", "r²SCAN can give a metal moments that are too large, or that the real one lacks, and can choose the wrong order."], "caution": "Some of these results are doubtful; see the notes after them.", "values": {"formation_energy_eV_per_atom": -0.393, "energy_above_hull_meV_per_atom": 61, "cohesive_energy_eV_per_atom": 4.26, "band_gap_eV": 0.0, "states_at_fermi_level_per_eV_per_atom": 0.44, "unenhanced_sommerfeld_coefficient_mJ_per_K2_per_mol_of_atoms": 1.05, "density_g_per_cm3": 4.2, "volume_Å3_per_atom": 16.38, "magnetic_order": "antiferromagnetic", "kind_of_order_is_decided_in_this_method": true, "net_moment_μB_per_formula_unit": 0.0, "dimensions_of_bonding": 3, "is_polar": false, "nearest_neighbours_Å": {"Fe–Si": 2.41, "Mn–Si": 2.41, "Ca–Si": 3.06}, "neighbours": {"Ca": "8 Si at 3.06 Å, 4 Mn at 3.28 Å and 4 Fe at 3.28 Å", "Mn": "4 Si at 2.41 Å, 4 Fe at 2.79 Å and 4 Ca at 3.28 Å", "Fe": "4 Si at 2.41 Å, 4 Mn at 2.79 Å and 4 Ca at 3.28 Å", "Si": "2 Mn at 2.41 Å, 2 Fe at 2.41 Å, 1 Si at 2.49 Å and 4 Ca at 3.06 Å"}, "shortest_distances_of_other_pairs_Å": {"Ca–Ca": 3.95, "Mn–Mn": 3.95, "Fe–Fe": 3.95}, "lowest_mixture_of_other_formulas": [{"formula": "MnFeSi", "space_group": "Pnma", "share_of_atoms": 0.6, "formation_energy_eV_per_atom": -0.352, "structure_is_by_analogy": true}, {"formula": "CaSi", "space_group": "Cmcm", "share_of_atoms": 0.4, "formation_energy_eV_per_atom": -0.609, "structure_is_from": "the Materials Project"}], "energy_above_that_mixture_meV_per_atom": 61}, "structure": {"cell": {"a": 3.95, "c": 10.498}, "sites": [["Ca", "2a", 0, 0, 0], ["Mn", "2c", 0, 0.5, 0.25], ["Fe", "2d", 0, 0.5, 0.75], ["Si", "4e", 0, 0, 0.3815]], "relaxed_in": "r²SCAN", "before_relaxation": {"source": "a calculated one from the Alexandria database", "space_group": "I-4m2", "cell": {"a": 3.895, "c": 10.372}, "sites": [["Ca", "2a", 0, 0, 0], ["Mn", "2c", 0, 0.5, 0.25], ["Fe", "2d", 0, 0.5, 0.75], ["Si", "4e", 0, 0, 0.3763]]}}, "notes_on_the_results": {"notes": ["The formation energy is relative to fcc Ca, antiferromagnetic δ-Mn (lower in r²SCAN than its usual form), ferromagnetic bcc Fe and diamond Si.", "In its magnetic order, a distortion strains the crystal by up to 0.6% and shifts atoms by up to 0.03 Å, which is averaged out in the structure that is given."]}, "run_times": {"relaxation_and_ground_state": ["The learned potential PET-OMat, first guess at the structure, which DFT may not use (5 atoms): 10 s on 4 vCPUs (AMD EPYC).", "r²SCAN single point, 25 runs: from 8 s (5 atoms, 147 k-points, spin-polarised) to 28 s (5 atoms, 1,600 k-points, spin-polarised) on 4 vCPUs (AMD EPYC), summing to 7.3 min.", "r²SCAN single point, 10 runs (spin-polarised): from 10 s (10 atoms, 288 k-points, light settings) to 41 s (20 atoms, 400 k-points) on 16 vCPUs (AMD EPYC), summing to 3.2 min.", "r²SCAN relaxation, 4 runs (5 atoms, spin-polarised): from 26 s (512 k-points, 6 steps) to 35 s (400 k-points, 10 steps) on 4 vCPUs (AMD EPYC), summing to 1.9 min.", "r²SCAN relaxation, 4 runs (spin-polarised): from 18 s (10 atoms, 200 k-points, 11 steps) to 36 s (20 atoms, 120 k-points, 6 steps) on 16 vCPUs (AMD EPYC), summing to 99 s.", "r²SCAN single point with band energies (20 atoms, 400 k-points, bands at 156 k-points, spin-polarised): 1.8 min on 16 vCPUs (AMD EPYC).", "Together these used 2.4 vCPU-hours."]}}